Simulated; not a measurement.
{"formula": "CaMgZn11", "space_group": "C2/m", "property": "optical response and colour of a metal", "method": {"name": "r²SCAN", "program": "dft", "known_error": "In our tests on 21 metals, its reflectance near 633 nm missed the measured one by 4 percentage points in the median, but by 19 to 28 in copper, TiN and AuAl₂, and in an earlier test by 38 in VN."}, "notes": ["The spectrum is that of independent particles, without local fields or spin–orbit coupling. The free electrons' damping isn't calculated, but taken as 0.1 eV. The transitions between bands are smeared by 0.1 eV, and their lifetimes, which would smooth peaks and dips, are left out.", "A reflectance is a flat surface's at normal incidence, and the colour is that of its mirror reflection in daylight. They and ε are means over polarisations. The film is free-standing and has that mean ε, and the sunlight is AM1.5G. The sphere is far smaller than the wavelength, and a value for a range is a mean over photon energy.", "The lowest plasmon is taken as the first energy at which ε₁ rises through zero with an ε₂ under 2, or under 5 if that zero is sharp. The strongest peak of energy loss can lie far higher. Over 8 eV ε₁ often grazes zero, so the plasmon can be many eV wide, and another zero could have counted. Its energy hasn't been tested against measurement."], "values": {"unscreened_plasma_energy_of_free_electrons_eV": 5.83, "least_unscreened_plasma_energy_over_polarisations_eV": 5.19, "polarisation_of_plasmon_and_onset": "in the direction in which the crystal conducts best", "lowest_plasmon_eV": 11.63, "interband_onset_eV": null, "reflectance_percent": {"450 nm": 75, "550 nm": 77, "633 nm": 76, "650 nm": 76}, "permittivity_at_633_nm": {"ε1": -25, "ε2": 32}, "interband_ε2": {"0.5 eV": 115, "0.75 eV": 78, "1 eV": 60, "1.25 eV": 41, "1.5 eV": 43, "2 eV": 30, "3 eV": 11, "5 eV": 3.1}, "plasmonic_quality_−ε1/ε2_at_633_nm": 0.78, "colour_CIELAB": {"L*": 90, "a*": -1, "b*": 1, "C*": 1}, "sunlight_absorbed_by_an_opaque_piece_percent": 23, "daylight_through_a_10_nm_film_percent": 13, "width_of_hyperbolic_range_eV": 0.0, "absorption_of_a_small_sphere_in_water_um2_per_um3": {"400 to 700 nm": 8.5, "700 to 1350 nm": 2.6}, "mean_interband_ε2_from_800_to_2500_nm": 63}, "structure": {"cell": {"a": 5.242, "b": 12.522, "c": 6.808, "beta": 111.91}, "sites": [["Ca", "2a", 0, 0, 0], ["Mg", "2c", 0, 0, 0.5], ["Zn", "2d", 0, 0.5, 0.5], ["Zn", "4e", 0.25, 0.25, 0], ["Zn", "8j", 0.1008, 0.388, 0.2171], ["Zn", "8j", 0.1849, 0.1802, 0.351]], "relaxed_in": "r²SCAN", "starting_structure": "a calculated one from the Alexandria database"}, "ground_state": {"method": "r²SCAN", "program": "dft", "energy_above_hull_meV_per_atom": 82, "magnetic_order": "none"}, "notes_on_the_results": {"notes": ["The free electrons' plasma energy is 5.83 eV (6.8 at 9° from a, 5.3 along b and 5.2 nearly perpendicular to the ab plane). The plasmon is given for light polarised in the direction in which the crystal conducts best. With the transitions between bands, the lowest plasmon lies at 11.63 eV, where that polarisation's ε₁ rises through zero and ε₂, with the free electrons' part, is 0.64.", "For light polarised in the direction in which the crystal conducts best, the ε₂ of the transitions between bands is already over 1 at 0.3 eV, the lowest energy that is looked at, so no onset is given. A clear window, in which it stays under 1 just above the plasmon, is looked for only where the plasmon lies under 5 eV.", "At 633 nm, depending on the polarisation, the reflectance runs from 75 to 79%, a contrast of 5 points by the unrounded values.", "The absorption of a small sphere of it in water has no strong, clear peak between 0.5 and 5 eV, but rises to 101 μm² per μm³ by 5 eV. The sphere's plasmon needs ε₁ near −3.5 and a small ε₂."]}, "run_times": {"this_property": ["r²SCAN single point with independent-particle optics (13 atoms, 375 k-points, 147 bands, k·p interpolation between the k-points): 87 s on 16 vCPUs (AMD EPYC)."]}}